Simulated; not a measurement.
{"formula": "Sc5Ge2.25Sn0.75", "space_group": "P6_3/mcm", "property": "random alloy", "of": {"alloy": "Sc5(Ge1-xSnx)3", "x": 0.25}, "method": {"name": "r²SCAN on a special quasirandom cell of 64 atoms, at 0 K and without the entropy of mixing", "program": "The DFT code, and icet 4.0 for the arrangement", "known_error": "We have no test on such alloys, and in our tests on eight alloys of two metals, the mixing energy missed the measured or fitted one by 17 meV per atom on average, and by 48 in Cu–Au."}, "notes": ["Neither end member was found to have moments, and the cell was calculated without spin.", "r²SCAN puts grey tin, the reference for Sn, about 0.1 eV per atom too far below white tin, the metal (against the real difference in Mehl et al., arXiv:2010.07168). So a metal's formation energy can be about 0.1 eV too high for each Sn atom, as our fit to measured intermetallics also finds, with a wide scatter. That changes its energy above the hull only where elemental Sn is a competing phase."], "structure": {"cell": {"a": 8.061, "c": 5.955}, "sites": [["Sc", "4d", "1/3", "2/3", 0], ["Sc", "6g", 0.2402, 0, 0.25], [{"Ge": 0.75, "Sn": 0.25}, "6g", 0.6068, 0, 0.25]], "relaxed_in": "r²SCAN", "starting_structure": "one between the relaxed Sc5Ge3 and Sc5Sn3, both begun in the structure of Sc5Ge3, which is a calculated one from the Materials Project"}, "values": {"mixing_energy_meV_per_atom": 14.3, "interaction_parameter_eV_per_shared_site": 0.204, "formation_energy_eV_per_atom": -0.863, "density_g_per_cm3": 4.73, "volume_Å3_per_atom": 20.95, "volume_above_vegards_law_percent": 0.2}, "ground_state": {"method": "r²SCAN", "program": "dft", "energy_above_hull_meV_per_atom": 14}, "notes_on_the_results": {"notes": ["The mixing energy takes the end members on the cell's own k-points, and would be 14.4 meV per atom with them on their usual meshes. In our tests on small cells of metals, the k-points left errors of up to 4 meV per atom in the mixing energy.", "The structure is the supercell's average, in Sc5Ge3's symmetry, and the atoms lie up to 0.18 Å from its sites. A learned potential took the relaxation's first steps, and DFT finished it.", "The formation energy is relative to hcp Sc (ferromagnetic in r²SCAN, unlike the real metal; the moments lower that metal by about 40 meV per Sc atom), diamond Ge and grey Sn."]}, "run_times": {"this_property": ["r²SCAN single point, 8 runs (16 atoms): from 24 s (6×6×6 k-mesh, light settings) to 61 s (150 k-points, spin-polarised, light settings) on 4 vCPUs, summing to 5.3 min.", "r²SCAN single point, 4 runs: from 6 s (16 atoms, 150 k-points, light settings) to 38 s (32 atoms, 108 k-points, spin-polarised, light settings) on 16 vCPUs, summing to 79 s.", "r²SCAN single point (16 atoms, 150 k-points, spin-polarised, light settings): 3 s on one H100 GPU.", "r²SCAN relaxation (16 atoms, 175 k-points, 5 steps): 30 s on 4 vCPUs (Intel Xeon Platinum 8259CL).", "r²SCAN single point with band energies (16 atoms, 175 k-points, bands at 92 k-points): 54 s on 4 vCPUs (Intel Xeon Platinum 8259CL).", "The learned potential PET-MAD, first guess at the structure, which DFT may not use (16 atoms): 15 s on 4 vCPUs (AMD EPYC).", "r²SCAN single point, 10 runs (16 atoms): from 29 s (150 k-points, light settings) to 2.3 min (300 k-points) on 4 vCPUs (Intel Xeon), summing to 13 min.", "r²SCAN single point, 7 runs: from 27 s (16 atoms, 150 k-points, spin-polarised, light settings) to 12 min (64 atoms, 75 k-points) on 16 vCPUs (Intel Xeon), summing to 18 min.", "r²SCAN relaxation, 2 runs: 11 s (16 atoms, 150 k-points, 5 steps) and 4.7 min (64 atoms, 40 k-points, 4 steps) on 16 vCPUs (Intel Xeon).", "r²SCAN single point with band energies (16 atoms, 175 k-points, bands at 78 k-points): 19 s on 16 vCPUs (Intel Xeon).", "The learned potential PET-MAD, relaxations of the shaken end members, with the choice of their supercell (64 atoms): 27 s on 4 vCPUs (AMD EPYC).", "icet and the learned potential PET-MAD, search for a special quasirandom structure, and its relaxation to start DFT from (64 atoms): 32 s on 4 vCPUs (AMD EPYC).", "Together these used 7.8 vCPU-hours and 3 s of an H100.", "Its runs, timed or not, include those on its pure end members."]}}